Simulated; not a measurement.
{"formula": "K3PtH5", "space_group": "P4/mbm", "property": "pair of antisites", "of": {"defect": "K and Pt on each other's sites", "ends_as": "another defect, in which an exchanged atom lies far from the site that it was given", "charge": 0}, "method": {"name": "r²SCAN supercell, relaxed in a fixed cell", "program": "dft", "known_error": "It wasn't checked against measurement; in our tests larger cells changed it by up to 0.52 eV, and may change it by more where the two atoms aren't neighbours or leave their sites."}, "notes": ["Two nearby atoms of unlike elements, from among K and Pt, were exchanged in a supercell of 72 atoms that repeats every 11.4 Å, and all atoms were relaxed in the fixed cell.", "Only the neutral defect was calculated, though in a crystal with a gap a charged one may cost less.", "An element's sites are numbered in the order in which the structure lists them.", "The values leave out spin–orbit coupling.", "The remaining notes are on the crystal's structure and ground state.", "The gap in r²SCAN is typically 20 to 30% too narrow, by our tests."], "values": {"energy_to_exchange_two_nearby_atoms_eV": 2.66}, "structure": {"cell": {"a": 7.356, "c": 5.719}, "sites": [["K", "2a", 0, 0, 0], ["K", "4h", 0.1833, 0.6833, 0.5], ["Pt", "2d", 0, 0.5, 0], ["H", "2b", 0, 0, 0.5], ["H", "8k", 0.3869, 0.8869, 0.2011]], "relaxed_in": "r²SCAN", "starting_structure": "a calculated one from the Materials Project"}, "ground_state": {"method": "r²SCAN", "program": "dft", "energy_above_hull_meV_per_atom": 4, "magnetic_order": "none"}, "notes_on_the_results": {"notes": ["The cheapest pair is K2–Pt (3.44 Å), whose exchange takes 2.66 eV.", "The exchanged K ends 1.0 Å from the site that it was given, so the energy is that of what the swap turns into, and not of a plain pair of antisites. The distances that shorten by 0.4 Å or more, to under 3.6 Å, are 1 K–K from 3.44 to 3.03 Å, 2 K–K from 3.93 to 3.46 Å, 2 H–Pt from 2.82 to 1.63 Å, 2 H–Pt from 2.69 to 1.67 Å, 6 H–K from 3.18 to 2.68 Å, 1 H–K from 4.19 to 2.77 Å and 14 more, which may include new bonds. In all, 1 K and 8 H move by 0.6 to 1.4 Å.", "The crystal's gap in r²SCAN is 3.47 eV, and the swap leaves 4.0 electrons in it, about 0.5 eV above the valence band. Further filled levels lie up to about 0.2 eV above the valence band.", "One K lies 6.8 Å away, about as far as the supercell reaches, yet its bond to one H, which is 5.5 Å from the defect, goes from 2.72 to 2.87 Å. So the distortion may be that of the defect and its copies together, and a lone one's may differ. A learned potential (PET-OMat) gave DFT its first guess, and found no other low minimum by pushing the atoms around this pair, leaving aside any in which it goes back. A further pair was relaxed only with that potential, which puts K1–Pt (3.68 Å) higher, though it can misrank them."]}, "run_times": {"this_property": ["The learned potential PET-OMat, relaxations of a supercell with an antisite pair (72 atoms, 2 defect positions): 98 s on 16 vCPUs (AMD EPYC).", "r²SCAN relaxation in a fixed cell, 2 runs (72 atoms, 4 k-points): 19 s (5 steps) and 20 s (6 steps) on 16 vCPUs (Intel Xeon).", "r²SCAN single point, 3 runs (72 atoms): from 20 s (4 k-points, spin-polarised) to 40 s (3×3×3 k-mesh) on 16 vCPUs (Intel Xeon), summing to 82 s.", "r²SCAN single point, 2 runs (18 atoms): 6 s (16 k-points) and 10 s (108 k-points) on 4 vCPUs (Intel Xeon).", "Together these used 59 vCPU-minutes.", "Its runs, timed or not, include those on the perfect crystal."]}}